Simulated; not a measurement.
{"formula": "Ba2Pt4CuAs3", "space_group": "P-4m2", "property": "plasma frequency and Fermi velocity", "method": {"name": "r²SCAN", "program": "The DFT code and BoltzTraP2 26.3.1", "known_error": "In our tests on 28 metals, its plasma frequencies missed the measured ones by 13% in the median and were mostly too high, most of all in the magnets Fe and FeSn, at 1.7 and 2.6 times the measured."}, "notes": ["BoltzTraP2 interpolated the bands from 252 irreducible k-points. The sums over the Fermi surface are at 300 K, without spin–orbit coupling. The plasma frequency is Drude's, unscreened. All electrons are taken to have one mean free path λ, which isn't calculated. Correlations that make electrons heavier are left out."], "structure": {"cell": {"a": 4.513, "c": 10.09}, "sites": [["Ba", "2g", 0, 0.5, 0.2563], ["Pt", "1a", 0, 0, 0], ["Pt", "1b", 0.5, 0.5, 0], ["Pt", "2g", 0, 0.5, 0.616], ["Cu", "1c", 0.5, 0.5, 0.5], ["As", "1d", 0, 0, 0.5], ["As", "2g", 0, 0.5, 0.8736]], "relaxed_in": "r²SCAN", "starting_structure": "a calculated one from the Alexandria database"}, "values": {"plasma_frequency_eV": 3.95, "rms_fermi_velocity_1e5_m_per_s": 5.17, "resistivity_times_mean_free_path_1e-16_ohm_m2": 16.9, "lowest_plasma_frequency_eV": 3.1, "highest_plasma_frequency_eV": 4.31, "resistivity_times_mean_free_path_along_best_axis_1e-16_ohm_m2": 14.0, "resistivity_times_mean_free_path_along_worst_axis_1e-16_ohm_m2": 28.7}, "ground_state": {"method": "r²SCAN", "program": "dft", "energy_above_hull_meV_per_atom": 88, "magnetic_order": "none"}, "notes_on_the_results": {"notes": ["The plasma frequency is 4.31 eV in the ab plane and 3.10 along c, with a root mean square of 3.95. On their own k-mesh, these sums have 0.46 states per eV and atom at the Fermi level.", "The resistivity times λ is 14.0 × 10⁻¹⁶ Ω m² in the ab plane and 28.7 along c, with a harmonic mean of 16.9."]}, "run_times": {"this_property": ["r²SCAN single point with band energies (10 atoms, 216 k-points, bands at 50 k-points): 25 s on 4 vCPUs (AMD EPYC).", "r²SCAN single point with band energies, 4 runs (10 atoms, 216 k-points): from 17 s (bands at 115 k-points) to 39 s (bands at 320 k-points) on 16 vCPUs (AMD EPYC), summing to 1.9 min.", "BoltzTraP2, band interpolation and Boltzmann transport, 3 runs (10 atoms, 6 bands): from 3 s (50 irreducible k-points) to 5 s (252 irreducible k-points) on 4 vCPUs (AMD EPYC), summing to 11 s.", "Together these used 33 vCPU-minutes."]}}